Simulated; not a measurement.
{"step": "ZrCl* + H* → Zr* + HCl*", "face": "ZrSi₂(021)", "about": "Part of a network of reactions for the thermal atomic layer deposition of ZrSi2 on itself. The slab was cut from the crystal at rev-vdW-DF2's lattice (a = 3.698, b = 14.789, c = 3.674 Å), and is 8.9 Å thick, with its lowest 56% of atoms held and Si outermost. In rev-vdW-DF2 it had the lowest surface energy, by only 2.8%, of 36 endings of 9 low-index faces that aren't polar, each in its smallest cell, at chemical potentials midway between those of the film's equilibria with its two neighbouring solids. In rev-vdW-DF2's tests of this slab with Cl, CO and an adatom, a finer k-mesh than the energies' moved an energy of adsorption by up to 0.02 eV (1.3%), a wider cell (where the site was the same) by 0.03 eV (2.3%), and more held layers by 0.10 eV (7.1%), where the percentages are of those energies' mean size. By rev-vdW-DF2's static energies this ending would take up more Si even at the film's Si-poor limit, so a lone fragment here binds to a face that would probably be partly covered.", "method": "Plane-wave PAW DFT in our DFT code. rev-vdW-DF2 made the structures and vibrations, from starts that learned potentials proposed, and r²SCAN+rVV10, optB88-vdW and RPBE are single points on those structures. optB88-vdW is close kin to rev-vdW-DF2, so their agreement shows little, and RPBE has no dispersion, so it binds large fragments too weakly. A star marks what is adsorbed. Each fragment is alone in its cell on a clean face, where a film that grows is crowded and rough. Energies are electronic, with no zero-point energy unless they say so. The slab is Zr18Si36, with its lowest 30 atoms held, in a cell of 0.92 nm² by 25 Å, with a dipole correction. Its k-mesh is 2×2 shifted for structures and 3×3 for energies, which are extrapolated from a Gaussian smearing of 0.2 eV. Each energy had a search for lower electronic states. rev-vdW-DF2's also tested for a magnet, and the other methods have spin only where it found one. Wavenumbers are with the slab held still, so by the reduced mass the stretch of a bond to one of its atoms is too low, by up to about half where that atom is much the lighter. Reactants and products are each at their lowest found, and apart, from runs that aren't among those timed here. Atoms count as bonded within 1.22 times the sum of their covalent radii plus 0.1 Å, and hollows of different stacking aren't told apart.", "search": "The learned potential PET-MAD began 18 scans and 40 guesses with the bonds half made, and refined the lowest, which it also tried at 24 other places. Another learned potential climbed from 32 copies of the lowest tops. DFT tried 2 of the lowest paths, and a lower one may exist. Moves between sites and conformers are taken to be faster than the step. One calculator jumped between all these structures, which is the likely cause of any warning on its trajectory's energy.", "known_errors": ["Against 15 barriers of small molecules on Ru, Rh, Ir and NiAl, derived from measurements (three are those of functionals that match molecular beams, one of them RPBE), the mean absolute error was 0.41 eV (46% of the mean size) in rev-vdW-DF2, 0.50 (55%) in r²SCAN+rVV10, 0.35 (39%) in optB88-vdW and 0.16 (18%) in RPBE. On average rev-vdW-DF2 put the 7 from the gas 0.56 eV (77%) too low, the 5 splittings on the surface 0.29 eV (31%) too low and the 3 recombinations 0.28 eV (22%) too high. In rev-vdW-DF2, 29 differences between them of over 0.2 eV (0.87 on average) were 58% off, and 86% had the right sign. So rev-vdW-DF2 missed our pass mark (0.2 eV and 25%, with differences under 50% off and 85% right in sign). RPBE met it. Trends between faces are barely tested. No measured case had a halogen, a precursor or a large ligand, or was on Mo or a silicide.", "In all 26 whole reactions that were checked against tabulated enthalpies (of metal halides, carbonyls and RuO₄), all four methods put the way from the gaseous precursor to the film too far uphill, by a mean 1.6 to 1.9 eV a molecule (47% to 57% of the mean size). Their spread doesn't show this error, and how it's shared among the steps is unknown.", "A random 162 steps were searched again on PET-MAD alone, about three times as hard and from another seed. In rev-vdW-DF2 its top was over 0.1 eV lower (about 14% of a typical barrier) in 24, and that much higher in 11. Only 10 of the lower ones were converged saddles that lead to the products, and those were at most 0.5 eV lower.", "As a test of the program alone, VASP made r²SCAN+rVV10 single points on the same structures for 1099 steps of smaller fragments without spin. Its barriers differed from our DFT code's by a mean 0.004 eV (0.6% of their mean size), and by at most 0.03."], "outcome": "On the lowest proposed path DFT found no saddle, and its products relaxed straight back to the reactants. The path may rise further, so the barrier is a lower bound for it. The top is no stationary point: DFT relaxed it with its reacting coordinates held where PET-MAD's path was highest, and with springs on any other bond within the adsorbate that was about to part.", "reaction_energy_eV": {"rev-vdW-DF2": 2.65, "r²SCAN+rVV10": 2.85, "optB88-vdW": 2.7, "RPBE": 2.73, "range": "0.20 eV, 7% of their mean size (0.20 eV without RPBE)", "signs": "agree"}, "in_rev-vdW-DF2": {"apart": {"ZrCl*": "Zr to 4 Si and 2 Zr", "H*": "H to 1 Si and 1 Zr", "Zr*": "Zr to 4 Si and 3 Zr", "HCl*": "Cl to 1 Zr"}, "along_the_path": {"before": {"eV_against_the_top_on_the_structures_mesh": -2.45, "parting_Zr1–Cl2_Å": 2.35, "forming_Cl2–H3_Å": 3.24, "bonded": "Zr to 4 Si and 2 Zr; H to 1 Zr"}, "top": {"eV_against_the_top_on_the_structures_mesh": 0.0, "parting_Zr1–Cl2_Å": 4.52, "forming_Cl2–H3_Å": 1.29, "bonded": "Zr to 4 Si and 3 Zr"}}, "at_the_top": {"bonds_to_the_slab_Å": {"Zr1–Si(s)": [2.59, 2.6, 2.7, 3.05], "Zr1–Zr(s)": [3.0, 3.01, 3.77]}, "own_bonds_Å": {"Cl2–H3": 1.29}, "bader_charge_e": 0.95, "bader_charges_e": {"Zr1": 1.04, "Cl2": -0.34, "H3": 0.26}, "work_function_eV": {"clean": 4.95, "with_it": 4.57}, "d_band_centre_of_the_bonded_atoms_when_clean_eV": 1.3, "largest_move_of_a_slab_atom_Å": 0.21, "wavenumbers_cm-1": "286i 200i 34 37 60 127 168 176 2711", "structure_Å": "Zr1 0.00 0.00 0.63; Cl2 -2.76 -2.63 3.05; H3 -3.22 -2.40 1.87; Si(s) 0.43 -0.29 -2.03; Zr(s) 2.72 -1.83 -1.25; Zr(s) -0.08 2.40 -1.18; Zr(s) -2.26 -0.83 -1.18; Si(s) 0.03 -2.41 -0.34; Si(s) 2.24 0.88 -0.34; Si(s) -2.49 1.67 0.08"}}, "notes": ["In rev-vdW-DF2, r²SCAN+rVV10, optB88-vdW, RPBE the top lies below the reactants or the products, so the barrier is only the rise to the higher of those."], "run_times": ["a search for a fragment's poses with the learned potential PET-MAD (56 atoms): 149 s on 16 vCPUs (Intel Xeon).", "a search for a step's saddles with the learned potential PET-MAD (57 atoms): 1,883 s on 16 vCPUs (Intel Xeon).", "rev-vdW-DF2 search for a saddle and its ends in our DFT code, with the learned potential PET-MAD choosing the steps, 2 runs (57 atoms): 685 to 2,007 s each on 16 vCPUs (AMD EPYC, Intel Xeon).", "rev-vdW-DF2 relaxation of a slab in our DFT code (54 atoms): 18 s on 16 vCPUs (AMD EPYC).", "rev-vdW-DF2 single point on a slab in our DFT code, with a search for lower electronic states, 3 runs (54 to 57 atoms): 11 to 195 s each on 16 vCPUs (AMD EPYC, Intel Xeon).", "r²SCAN+rVV10 single point on a slab in our DFT code, with a search for lower electronic states, 2 runs (54 to 57 atoms): 105 to 186 s each on 16 vCPUs (Intel Xeon).", "optB88-vdW single point on a slab in our DFT code, with a search for lower electronic states, 2 runs (54 to 57 atoms): 27 to 50 s each on 16 vCPUs (AMD EPYC, Intel Xeon).", "RPBE single point on a slab in our DFT code, with a search for lower electronic states, 2 runs (54 to 57 atoms): 16 to 45 s each on 16 vCPUs (AMD EPYC, Intel Xeon).", "searches for saddles and their ends with a learned potential, and not DFT (57 atoms): 32 s on one shared H100.", "rev-vdW-DF2 force constants of an adsorbate by finite differences in our DFT code (57 atoms): 373 s on 16 vCPUs (Intel Xeon)."]}